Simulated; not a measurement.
{"formula": "GaAlP2", "space_group": "P-4m2", "property": "self-trapping of a carrier as a small polaron", "of": {"carrier": "electron"}, "method": {"name": "r²SCAN supercell at one k-point, searched from several distortions in PBEsol, with the carrier's self-interaction avoided by taking its energy from an orbital of the distorted, neutral cell and its forces from a run with a twentieth of it", "program": "VASP 6.6.1, with our DFT code for the permittivities", "known_error": "In 34 cases in oxides and halides, of which only three were free holes, it agreed with measurement on whether a carrier traps itself."}, "notes": ["A starting distortion around a single atom was calculated for Ga and Al, and for no other element.", "The remaining notes are on the crystal's structure and ground state.", "The gap in r²SCAN is typically 20 to 30% too narrow, by our tests."], "caution": "Some of these results are doubtful; see the notes after them.", "values": {"trapping_energy_eV": 0.0}, "structure": {"cell": {"a": 3.867, "c": 5.464}, "sites": [["Ga", "1a", 0, 0, 0], ["Al", "1c", 0.5, 0.5, 0.5], ["P", "2g", 0, 0.5, 0.2501]], "relaxed_in": "r²SCAN", "starting_structure": "a calculated one from the Materials Project"}, "ground_state": {"method": "r²SCAN", "program": "our DFT code", "energy_above_hull_meV_per_atom": 4, "magnetic_order": "none"}, "notes_on_the_results": {"notes": ["The supercell has 48 atoms, and its images lie 10.2 Å apart. In that cell, at one mean-value k-point, away from Γ, VASP relaxed three starting distortions with PBEsol, in which none bound the electron, and then the likeliest of them with r²SCAN. In r²SCAN, at that k-point, the undistorted cell's lowest empty orbital is 64% on Ga and 31% on P, counting only what lies within spheres about the atoms, which would miss much of it if it is s-like.", "No self-trapped electron was found. From the likeliest starting structure it spread too far to count as localised in both functionals, even when the forces that it exerts on the atoms were artificially increased. So the trapping energy is given as 0. A large polaron, wider than the cell, isn't ruled out.", "Another form of this crystal is 1 meV per atom lower, so this one may be unstable to a distortion that this supercell can't hold."]}, "run_times": {"this_property": ["Our DFT code, r²SCAN single point (4 atoms, 108 k-points): 3 s on 4 vCPUs (AMD EPYC 9R45).", "Our DFT code, r²SCAN DFPT Γ-point phonons, permittivity and Born charges with their ground state (4 atoms, 245 k-points, 700-point k-mesh for the density and further k-points of its own for the field's response): 22 s on 4 vCPUs (Intel Xeon 6975P-C).", "pydefect, finite-size charge corrections: 3 s on 4 vCPUs (AMD EPYC)."]}}